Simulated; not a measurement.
{"formula": "Ba3Ga4O9", "space_group": "P-1", "property": "relaxed structure and formation energy", "method": {"name": "r²SCAN", "program": "dft", "known_error": "On oxides and halides in our tests, it missed measured formation enthalpies by 0.07 eV per atom and volumes by 1% on average. Its competing phases and elements may have used any of our builds. Put on one zero, their energies agreed within 0.13 meV per atom in nine of ten, but about one magnetic run in fifty ended in another state."}, "notes": ["A learned potential took the relaxation's first steps, and DFT finished it. No distortion of lower symmetry was looked for, except any that an order of spins or orbitals brings, so the crystal may be unstable against one.", "The hull is built from a list of measured and predicted phases of these elements, in the same method. Most of those were relaxed by a learned potential and then loosely by DFT, which in a few left the potential's cell as it was.", "A label such as Ba1 counts that element's sites, in the structure's order.", "The formation energy is relative to bcc Ba, α-Ga and O₂ molecules.", "Our list of phases has no other structure of this formula, so none was compared.", "The relaxed crystal is itself among the listed phases, one from the Materials Project.", "The gap in r²SCAN is typically 20 to 30% too narrow, by our tests."], "structure": {"cell": {"a": 7.036, "b": 8.292, "c": 9.959, "alpha": 85.29, "beta": 73.96, "gamma": 73.74}, "sites": [["Ba", "2i", 0.053, 0.0558, 0.1884], ["Ba", "2i", 0.1789, 0.5629, 0.1584], ["Ba", "2i", 0.2962, 0.2181, 0.4654], ["Ga", "2i", 0.2592, 0.7321, 0.433], ["Ga", "2i", 0.3325, 0.5581, 0.7288], ["Ga", "2i", 0.407, 0.1803, 0.8032], ["Ga", "2i", 0.4356, 0.8171, 0.9127], ["O", "2i", 0.0348, 0.7996, 0.3651], ["O", "2i", 0.1925, 0.7173, 0.6246], ["O", "2i", 0.2211, 0.3786, 0.7754], ["O", "2i", 0.2638, 0.0286, 0.8887], ["O", "2i", 0.2846, 0.6718, 0.8927], ["O", "2i", 0.3048, 0.235, 0.1973], ["O", "2i", 0.3912, 0.5146, 0.361], ["O", "2i", 0.4122, 0.7927, 0.1027], ["O", "2i", 0.428, 0.8799, 0.3788]], "relaxed_in": "r²SCAN", "before_relaxation": {"source": "a calculated one from the Materials Project", "space_group": "P-1", "cell": {"a": 7.069, "b": 8.319, "c": 10.005, "alpha": 85.38, "beta": 73.95, "gamma": 73.77}, "sites": [["Ba", "2i", 0.0522, 0.0563, 0.1881], ["Ba", "2i", 0.1783, 0.5631, 0.1578], ["Ba", "2i", 0.2996, 0.2186, 0.4656], ["Ga", "2i", 0.2584, 0.7333, 0.4326], ["Ga", "2i", 0.334, 0.5578, 0.7286], ["Ga", "2i", 0.4076, 0.1801, 0.8036], ["Ga", "2i", 0.4351, 0.8175, 0.9127], ["O", "2i", 0.0343, 0.7998, 0.3653], ["O", "2i", 0.1974, 0.718, 0.6238], ["O", "2i", 0.2226, 0.3784, 0.7748], ["O", "2i", 0.2633, 0.0292, 0.8893], ["O", "2i", 0.2839, 0.6723, 0.8924], ["O", "2i", 0.3057, 0.235, 0.1972], ["O", "2i", 0.3902, 0.5159, 0.3604], ["O", "2i", 0.412, 0.7929, 0.1023], ["O", "2i", 0.4268, 0.8815, 0.3778]]}}, "values": {"formation_energy_eV_per_atom": -2.528, "energy_above_hull_meV_per_atom": 0, "cohesive_energy_eV_per_atom": 5.22, "band_gap_eV": 3.62, "gap_is_direct": false, "least_direct_gap_eV": 3.68, "density_g_per_cm3": 5.17, "volume_Å3_per_atom": 16.75, "magnetic_order": "none", "dimensions_of_bonding": 3, "is_polar": false, "nearest_neighbours_Å": {"Ga–O": 1.8, "Ba–O": 2.5}, "neighbours": {"Ba1": "7 O at 2.63 to 3.03 Å [1 more O at 3.58 Å]", "Ba2": "6 O at 2.62 to 2.78 Å [1 more O at 3.64 Å]", "Ba3": "6 O (5 at 2.50 to 2.82 and 1 at 3.31 Å) [2 more O at 3.64 to 3.68 Å]", "Ga1, Ga2, Ga3 and Ga4": "4 O at 1.80 to 1.89 Å [GaO₄ tetrahedron, angles 100 to 118°]", "O1 and O6": "1 Ga at 1.80 to 1.82 Å and 3 Ba at 2.50 to 2.74 Å", "O2": "2 Ga at 1.84 Å (126° apart) and 1 Ba at 2.64 Å", "O3 and O5": "2 Ga at 1.84 to 1.87 Å (114 to 123° apart) and 2 Ba (1 at 2.62 to 2.70 and 1 at 3.03 to 3.31 Å)", "O4, O7, O8 and O9": "2 Ga at 1.84 to 1.89 Å (107 to 127° apart) and 2 Ba at 2.72 to 2.94 Å"}, "shortest_distances_of_other_pairs_Å": {"Ga–Ga": 3.03, "Ba–Ga": 3.42, "Ba–Ba": 3.95}, "lowest_mixture_of_other_formulas": [{"formula": "BaGa2O4", "space_group": "Cmc2_1", "share_of_atoms": 0.729, "formation_energy_eV_per_atom": -2.454, "structure_is_by_analogy": true}, {"formula": "Ba4Ga2O7", "space_group": "P2_1/c", "share_of_atoms": 0.271, "formation_energy_eV_per_atom": -2.658, "structure_is_from": "the Materials Project"}], "energy_above_that_mixture_meV_per_atom": -19}, "notes_on_the_results": {"notes": ["Through its 7 O, Ba1 shares edges with 2 Ba and 3 Ga, and corners with 4 Ba and 6 Ga. Through its 6 O, Ba2 shares edges with 3 Ba and 2 Ga, and corners with 2 Ba (Ba–O–Ba 114 to 117°) and 6 Ga. Through its 6 O, Ba3 shares edges with 3 Ba and 1 Ga, and corners with 2 Ba (Ba–O–Ba 102 to 121°) and 8 Ga. Through its 4 O, each Ga shares edges with 1 to 3 Ba, and corners with 3 to 6 Ba and 3 to 4 Ga (Ga–O–Ga 107 to 127°).", "No moments survive from a start with parallel spins.", "The band gap is indirect, from a point near k = (0.5, 0.2, 0.63) to Γ. The least direct gap lies at Γ. Here k is in the reciprocal axes of the conventional cell."]}, "run_times": {"relaxation_and_ground_state": ["The learned potential PET-MAD, first guess at the structure, which DFT may not use (32 atoms): 18 s on 4 vCPUs (AMD EPYC).", "r²SCAN single point, 2 runs (32 atoms): 23 s (90 k-points) and 49 s (18 k-points, spin-polarised) on 16 vCPUs.", "r²SCAN relaxation (32 atoms, 18 k-points, 6 steps): 14 s on 16 vCPUs (AMD EPYC).", "r²SCAN single point with band energies, 2 runs (32 atoms, 18 k-points): 12 s (bands at 22 k-points) and 25 s (bands at 93 k-points) on 16 vCPUs (AMD EPYC).", "Together these used 34 vCPU-minutes."]}}